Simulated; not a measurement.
{"formula": "CaCo2SbN", "space_group": "Cmcm", "property": "relaxed structure and formation energy", "method": {"name": "r²SCAN", "program": "dft", "known_error": "On magnetic metals in our tests, it missed measured formation enthalpies by 0.08 eV per atom and volumes by 2% on average. Its competing phases and elements may have used one too. Put on one zero, their energies agreed within 0.13 meV per atom in nine of ten, but about one magnetic run in fifty ended in another state."}, "notes": ["A learned potential took the relaxation's first steps, and DFT finished it. No distortion of lower symmetry was looked for, except any that an order of spins or orbitals brings, so the crystal may be unstable against one.", "The values with spin–orbit coupling rest on a further run, with no atom moved and the spins started along c. All the others leave it out.", "The hull is built from a list of measured and predicted phases of these elements, in the same method. Most of those were relaxed by a learned potential and then loosely by DFT, which in a few left the potential's cell as it was.", "In our tests the cohesive energies of 22 transition metals missed by 0.4 eV per atom on average, and a compound carries its elements' errors in proportion.", "The states at the Fermi level are averaged over about 0.1 eV.", "Our list of phases has no other structure of this formula, so none was compared.", "r²SCAN can give a metal moments that are too large, or that the real one lacks, and can choose the wrong order.", "r²SCAN puts the magnetic metals Cr, Fe and Co too low in energy beside many of their compounds, so this crystal's energy above the hull may be too high."], "structure": {"cell": {"a": 3.869, "b": 11.712, "c": 6.872}, "sites": [["Ca", "4c", 0, 0.4615, 0.25], ["Co", "8f", 0, 0.1437, 0.0587], ["Sb", "4c", 0, 0.7349, 0.25], ["N", "4a", 0, 0, 0]], "relaxed_in": "r²SCAN", "before_relaxation": {"source": "a calculated one from the Alexandria database", "space_group": "Cmcm", "cell": {"a": 3.894, "b": 11.612, "c": 6.878}, "sites": [["Ca", "4c", 0, 0.4577, 0.25], ["Co", "8f", 0, 0.1443, 0.0569], ["Sb", "4c", 0, 0.732, 0.25], ["N", "4a", 0, 0, 0]]}}, "values": {"formation_energy_eV_per_atom": -0.428, "energy_above_hull_meV_per_atom": 36, "cohesive_energy_eV_per_atom": 4.2, "band_gap_eV": 0.0, "states_at_fermi_level_per_eV_per_atom": 0.23, "unenhanced_sommerfeld_coefficient_mJ_per_K2_per_mol_of_atoms": 0.55, "density_g_per_cm3": 6.26, "volume_Å3_per_atom": 15.57, "magnetic_order": "antiferromagnetic", "kind_of_order_is_decided_in_this_method": true, "net_moment_μB_per_formula_unit": 0.0, "formation_energy_with_spin_orbit_eV_per_atom": -0.427, "band_gap_with_spin_orbit_eV": 0.0, "states_at_fermi_level_with_spin_orbit_per_eV_per_atom": 0.24, "dimensions_of_bonding": 3, "is_polar": false, "nearest_neighbours_Å": {"Co–N": 1.73, "Co–Sb": 2.55, "Ca–N": 2.63}, "neighbours": {"Ca": "4 N at 2.63 Å, 8 Co (4 at 3.12 and 4 at 3.17 Å) and 3 Sb (1 at 3.20 and 2 at 3.28 Å)", "Co": "1 N at 1.73 Å, 3 Sb (1 at 2.55 and 2 at 2.57 Å), 1 Co at 2.63 Å and 4 Ca (2 at 3.12 and 2 at 3.17 Å)", "Sb": "6 Co (2 at 2.55 and 4 at 2.57 Å) and 3 Ca (1 at 3.20 and 2 at 3.28 Å)", "N": "2 Co at 1.73 Å (180° apart) and 4 Ca at 2.63 Å [NCo₂Ca₄ octahedron, uneven bonds, angles 85 to 95°]"}, "shortest_distances_of_other_pairs_Å": {"Ca–Ca": 3.55, "Sb–Sb": 3.87}, "lowest_mixture_of_other_formulas": [{"formula": "CaCoN", "space_group": "P4_2/mmc", "share_of_atoms": 0.6, "formation_energy_eV_per_atom": -0.709, "structure_is_by_analogy": true}, {"formula": "CoSb3", "space_group": "Im-3", "share_of_atoms": 0.267, "formation_energy_eV_per_atom": -0.142, "structure_is_from": "the Materials Project"}, {"formula": "Co", "share_of_atoms": 0.133}], "energy_above_that_mixture_meV_per_atom": 36}, "notes_on_the_results": {"notes": ["Through its 4 N, Ca shares edges with 4 Ca, and corners with 4 Ca (Ca–N–Ca 180°). That count leaves out Co and Sb.", "The formation energy is relative to fcc Ca, ferromagnetic fcc Co (lower in r²SCAN than its usual form), rhombohedral Sb and N₂ molecules.", "It has no gap, as the valence and conduction bands overlap, by at least 0.29 eV.", "With spin–orbit coupling it has no gap, as the valence and conduction bands overlap by at least 0.27 eV. Without it there is none, as they overlap by at least 0.29 eV. The two overlaps come from different k-points, so a change in them needn't all be the coupling's."]}, "run_times": {"relaxation_and_ground_state": ["The learned potential PET-OMat, first guess at the structure, which DFT may not use (10 atoms): 13 s on 4 vCPUs (AMD EPYC).", "r²SCAN single point, 12 runs (10 atoms): from 13 s (300 k-points, light settings) to 50 s (300 k-points, spin-polarised, light settings) on 4 vCPUs (AMD EPYC), summing to 6.0 min.", "r²SCAN single point, 15 runs (spin-polarised): from 11 s (20 atoms, 150 k-points, light settings) to 63 s (20 atoms, 400 k-points) on 16 vCPUs (AMD EPYC), summing to 6.2 min.", "r²SCAN relaxation, 7 runs (spin-polarised): from 19 s (10 atoms, 240 k-points, 6 steps) to 52 s (20 atoms, 120 k-points, 7 steps) on 16 vCPUs (AMD EPYC), summing to 3.9 min.", "r²SCAN single point (10 atoms, 300 k-points, spin-polarised, light settings): 93 s on 16 vCPUs (AMD EPYC).", "r²SCAN single point with band energies, 4 runs (10 atoms, 800 k-points, spin-polarised): from 38 s (bands at 10 k-points) to 91 s (bands at 795 k-points) on 16 vCPUs (AMD EPYC), summing to 4.0 min.", "r²SCAN single point with density of states (10 atoms, 144 k-points, 1,152-point k-mesh for the density of states, spin-polarised): 27 s on 16 vCPUs (Intel Xeon).", "r²SCAN+SOC single point with density of states (10 atoms, 144 k-points, 1,152-point k-mesh for the density of states): 4.2 min on 16 vCPUs (AMD EPYC).", "r²SCAN+SOC single point with band energies (10 atoms, 144 k-points, bands at 13 k-points): 94 s on 16 vCPUs (AMD EPYC).", "Together these used 6.2 vCPU-hours."]}}